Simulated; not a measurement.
{"subject": "Diffusion of one Au adatom on Au(111) under 3% of biaxial tension", "series": ["Adatoms on Au(111) under 3% of biaxial tension, in which the adatom changes", "Au adatoms on Au(111), under strain, in which the biaxial strain changes"], "substrate": "The cell has Au₆₄ and one adatom, in 11.95 × 11.95 Å at 60°, and is 22.6 Å high. It was cut from the fcc crystal (a = 4.101 Å in r²SCAN+rVV10), with close-packed rows along x, and its lowest 32 atoms are held. The clean slab was relaxed in each semilocal method, also from one random shake, which found nothing lower by over 0.02 eV. No other reconstruction was tried, whatever the real face does.", "method": {"r²SCAN+rVV10": "Plane-wave PAW in the DFT code, with a cutoff of 450 eV (the middle of a smooth one), 3 × 3 k-points centred on Γ, Gaussian smearing of 0.15 eV extrapolated to zero, and a dipole correction. Sites and saddles were run without spin, unless a test of each found a lower magnetic state. Each site and saddle is converged to 0.03 eV/Å on DFT's own forces, and each saddle's DFT curvature along its path is negative or nearly zero, unless a doubt says otherwise. Forces had an SCF tolerance of 1e-6 eV an atom, which is looser than the default. Each energy had the default, and the program's search for lower electronic states.", "PBEsol": "Converged in the same way at its own lattice constant (-0.4%), with a cutoff of 420 eV. Its points began at r²SCAN+rVV10's, and it had no search of its own for other sites or paths.", "RPBE": "Converged in the same way at its own lattice constant (+2.4%), with a cutoff of 420 eV. Its points began at r²SCAN+rVV10's, and it had no search of its own for other sites or paths.", "search": "The learned potential PET-MAD-S v1.6.0, corrected to this case's 13 r²SCAN+rVV10 points, proposed the structures. From 6 unlike places it found 2 sites and traced 2 paths between sites, and 4 exchanges with one surface atom, of which DFT followed the lowest if it came within about 0.6 eV of the hops. Every energy here is DFT's, but which sites a saddle joins, and the stability of each point in other directions, rest on that corrected potential.", "left_out": "The energies have no zero-point or thermal part, and no spin–orbit coupling. The cell is neutral, and the surface has no defects but those named."}, "known_errors": ["No measurement on a strained, capped, alloyed or partly covered metal was compared. Against 87 measured barriers on flat faces, mostly of metals, r²SCAN+rVV10's median error is 26% (0.08 eV), more often too high than too low, which misses our mark of 20%. Between cases that share an adatom or a substrate and differ by over 0.1 eV, it has the right order in 169 of 186 pairs, with a mean error of 47% of the mean difference. The measurements have errors too, and those of different laboratories sometimes differ severalfold. On the 67 that all three have, the median errors are 25% in r²SCAN+rVV10, 26% in PBEsol and 19% in RPBE.", "Against 26 measured adsorption energies of metal atoms, nearly all on metals, r²SCAN+rVV10's median error is 26% (0.53 eV; always guessing the measured median gives 15%), and it binds too strongly in 21. That misses our mark of 10%.", "A harder search from other starts, begun on another potential, was made for 24 random cases of this sort. It changed none of 31 barriers by over 0.03 eV, and 2 more had a value in only one of the searches. Rearranged structures are only met by chance, and it met one over 0.1 eV below the usual search's lowest in 1 of those cases. In one its lowest site was 1.6 eV (20%) higher.", "In 15 random cases on flat metals, two more layers with a finer k-mesh and more vacuum changed barriers by a mean of 0.01 eV (2% of their mean size) and at most 0.03 eV, and adsorption energies by a mean of 0.04 eV (1% or less of their mean size) and at most 0.14 eV. In 1 case the larger cell gave no barrier. In one more the two cells' lowest sites were unlike structures, 2.8 eV apart.", "In 11 random cases on flat metals, a wider cell changed barriers by a mean of 0.01 eV (3% of their mean size) and at most 0.07 eV, and adsorption energies by a mean of 0.04 eV (1% of their mean size) and at most 0.11 eV. In one more the two cells' lowest sites were unlike structures, 1.1 eV apart."], "meanings": "An adsorption energy is from the clean slab and the free atom, and is negative where the atom binds. A barrier for hopping is the highest saddle on the lowest route that was found from the adatom's lowest site to a copy of it, less that site's energy. A structure counts as rearranged, and not as a site, if an atom of the slab has left its place, or if the adatom lies over 2 Å below where it would touch the slab from above (by covalent radii).", "energies_eV": {"barrier for hopping, in the easiest direction": {"r²SCAN+rVV10": 0.174, "PBEsol": 0.177, "RPBE": 0.147}, "adsorption energy": {"r²SCAN+rVV10": -3.217, "PBEsol": -3.073, "RPBE": -2.179}}, "agreement_between_methods": ["The barrier for hopping spans 0.030 eV among these 3 methods, or 18% of their mean size.", "The adsorption energy spans 1.038 eV among these 3 methods, or 37% of their mean size.", "They agree on the sign of each energy that more than one of them gives."], "rates_per_second": {"about": "At 25, 100, 250 and 400 °C, for crossing one copy of that saddle from the site that its barrier counts from, by transition-state theory with no tunnelling or recrossing. Every method takes r²SCAN+rVV10's prefactors, which treat the adatom alone, on a held slab, as a quantum harmonic oscillator. The prefactors haven't been checked against measurements, and an error of 0.1 eV in a barrier changes a rate 49-fold at 25 °C and 5.6-fold at 400 °C.", "hopping, in the easiest direction": {"prefactor": "1.7e12, 1.7e12, 1.7e12, 1.7e12 (from vibrations of 2.2, 2.2 and 3.1 THz at the site, and 2.8 and 3.2 THz across the saddle)", "note": "The barrier is under 3 kT from 400 °C in r²SCAN+rVV10 and RPBE. The motion is then no longer by separate hops, and the rate is only a scale.", "r²SCAN+rVV10": "2.0e9, 7.7e9, 3.6e10, 8.6e10", "PBEsol": "1.8e9, 7.0e9, 3.4e10, 8.1e10", "RPBE": "5.6e9, 1.8e10, 6.6e10, 1.4e11", "fastest_over_slowest": "3.2, 2.5, 1.9, 1.7"}}, "routes_in_r²SCAN+rVV10": {"barrier for hopping, in the easiest direction": "Routes of this height span the whole plane. On the corrected potential one of them has 2 moves, of 1.7 and 1.7 Å, and advances by (-1.5, -2.6) Å."}, "sites_and_saddles_in_r²SCAN+rVV10": {"lowest site": {"place": "an fcc hollow (above no atom of the second layer)", "nearest_neighbours_A": "3 Au at 2.66", "height_over_the_clean_slab's_outermost_atom_A": 1.81, "most_displaced_atom_of_the_slab": "Au, by 0.26 Å", "adatom's_Bader_charge_e": -0.11, "adatom's_Hirshfeld_moment_muB": 0.0, "change_in_the_work_function_eV": -0.07, "atoms_around_the_adatom_A": "Au 0.00 0.00 0.00; Au 1.72 -0.99 -1.77; Au -1.72 -0.99 -1.78; Au 0.00 1.98 -1.78; Au 0.00 -3.47 -1.82; Au 3.00 1.73 -1.82; Au -3.00 1.73 -1.82"}, "saddle of the hop": {"energy_over_the_lowest_site_eV": 0.174, "place": "a bridge", "nearest_neighbours_A": "2 Au at 2.62, 1 Au at 2.96, 1 Au at 3.14", "height_over_the_clean_slab's_outermost_atom_A": 1.85, "most_displaced_atom_of_the_slab": "Au, by 0.34 Å", "adatom's_Bader_charge_e": -0.11, "adatom's_Hirshfeld_moment_muB": 0.0, "change_in_the_work_function_eV": -0.06, "adatom's_rough_share_of_the_motion_along_the_path": 0.86, "atoms_around_the_adatom_A": "Au 0.00 0.00 0.00; Au -1.01 1.53 -1.87; Au 0.83 -1.63 -1.87; Au 2.07 1.19 -1.75; Au -2.25 -1.30 -1.76; Au 0.62 0.36 -4.08"}, "other site 1": {"energy_over_the_lowest_site_eV": 0.08, "place": "an hcp hollow (above an atom of the second layer)", "nearest_neighbours_A": "3 Au at 2.67", "height_over_the_clean_slab's_outermost_atom_A": 1.87, "most_displaced_atom_of_the_slab": "Au, by 0.23 Å", "adatom's_Bader_charge_e": -0.11, "adatom's_Hirshfeld_moment_muB": 0.0, "change_in_the_work_function_eV": -0.06, "atoms_around_the_adatom_A": "Au 0.00 0.00 0.00; Au 1.69 0.98 -1.83; Au -1.69 0.97 -1.83; Au 0.00 -1.95 -1.83; Au 0.00 3.48 -1.86; Au 3.02 -1.74 -1.86; Au -3.02 -1.74 -1.86; Au 0.00 0.00 -4.06"}}, "clean_surface": {"work_function_eV": {"r²SCAN+rVV10": 5.1, "PBEsol": 5.15, "RPBE": 4.85}, "top_layer's_d_band_centre_from_the_Fermi_level_eV": {"r²SCAN+rVV10": {"Au": -3.59}}}, "free_atom": {"moment_muB": {"r²SCAN+rVV10": 1.0, "PBEsol": 1.0, "RPBE": 1.0}}, "run_times": ["r²SCAN+rVV10 relaxation of a bulk metal in the DFT code (1 atoms): 8 s on 8 vCPUs (AMD EPYC).", "r²SCAN+rVV10 relaxation of a clean slab (64 atoms): 360 s on 16 vCPUs (AMD EPYC).", "search for sites and paths on the learned potential PET-MAD-S v1.6.0 (65 atoms): 173 s on 8 vCPUs (AMD EPYC).", "r²SCAN+rVV10 single points that steer the search in the DFT code, 3 runs (65 atoms): 114 to 651 s each on 16 vCPUs (AMD EPYC, Intel Xeon).", "search for sites and paths on the learned potential PET-MAD-S v1.6.0, corrected to the DFT points so far, 3 runs (65 atoms): 126 to 183 s each on 8 vCPUs (AMD EPYC, Intel Xeon).", "r²SCAN+rVV10 points that settle a minimum, and its search for lower states, in the DFT code, 2 runs (65 atoms): 476 to 1,230 s each on 16 vCPUs (Intel Xeon).", "r²SCAN+rVV10 points that settle a saddle, and its search for lower states, in the DFT code (65 atoms): 523 s on 16 vCPUs (Intel Xeon).", "r²SCAN+rVV10 single point of a clean slab, with the search for lower states, in the DFT code (64 atoms): 600 s on 16 vCPUs (Intel Xeon 6975P-C).", "r²SCAN+rVV10 states of a free atom in the DFT code (1 atoms): 21 s on 8 vCPUs (AMD EPYC).", "r²SCAN+rVV10 single points for the adatom's vibrations in the DFT code, 2 runs (65 atoms): 577 to 808 s each on 16 vCPUs (Intel Xeon).", "PBEsol relaxation of a bulk metal in the DFT code (1 atoms): 7 s on 8 vCPUs (AMD EPYC).", "PBEsol relaxation of a clean slab, 2 runs (64 atoms): 19 to 255 s each on 16 vCPUs (AMD EPYC).", "PBEsol single point of a clean slab, with the search for lower states, in the DFT code (64 atoms): 622 s on 16 vCPUs (Intel Xeon).", "PBEsol states of a free atom in the DFT code (1 atoms): 10 s on 8 vCPUs (AMD EPYC).", "PBEsol points that settle a minimum, and its search for lower states, in the DFT code, 2 runs (65 atoms): 284 to 289 s each on 16 vCPUs (AMD EPYC, Intel Xeon).", "PBEsol points that settle a saddle, and its search for lower states, in the DFT code (65 atoms): 747 s on 16 vCPUs (Intel Xeon).", "RPBE relaxation of a bulk metal in the DFT code (1 atoms): 7 s on 8 vCPUs (AMD EPYC).", "RPBE relaxation of a clean slab, 2 runs (64 atoms): 25 to 444 s each on 16 vCPUs (AMD EPYC, Intel Xeon).", "RPBE single point of a clean slab, with the search for lower states, in the DFT code (64 atoms): 649 s on 16 vCPUs (Intel Xeon).", "RPBE states of a free atom in the DFT code (1 atoms): 9 s on 8 vCPUs (AMD EPYC).", "RPBE points that settle a minimum, and its search for lower states, in the DFT code, 2 runs (65 atoms): 244 to 296 s each on 16 vCPUs (Intel Xeon).", "RPBE points that settle a saddle, and its search for lower states, in the DFT code (65 atoms): 366 s on 16 vCPUs (Intel Xeon)."]}